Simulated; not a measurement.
{"formula": "Ba5H(BO3)3", "space_group": "C222_1", "property": "relaxed structure and formation energy", "method": {"name": "r²SCAN", "program": "dft", "known_error": "On oxides and halides in our tests, it missed measured formation enthalpies by 0.07 eV per atom and volumes by 1% on average. Its competing phases and elements may have used any of our builds. Put on one zero, their energies agreed within 0.13 meV per atom in nine of ten, but about one magnetic run in fifty ended in another state."}, "notes": ["A learned potential took the relaxation's first steps, and DFT finished it. No distortion of lower symmetry was looked for, except any that an order of spins or orbitals brings, so the crystal may be unstable against one.", "The hull is built from a list of measured and predicted phases of these elements, in the same method. Most of those were relaxed by a learned potential and then loosely by DFT, which in a few left the potential's cell as it was.", "A label such as Ba1 counts that element's sites, in the structure's order.", "The formation energy is relative to bcc Ba, H₂ molecules, α-rhombohedral B and O₂ molecules.", "Our list of phases has no other structure of this formula, so none was compared.", "The gap in r²SCAN is typically 20 to 30% too narrow, by our tests."], "values": {"formation_energy_eV_per_atom": -2.848, "energy_above_hull_meV_per_atom": 0, "cohesive_energy_eV_per_atom": 6.0, "band_gap_eV": 4.17, "gap_is_direct": false, "least_direct_gap_eV": 4.19, "density_g_per_cm3": 4.81, "volume_Å3_per_atom": 16.57, "magnetic_order": "none", "dimensions_of_bonding": 3, "is_polar": false, "nearest_neighbours_Å": {"B–O": 1.38, "Ba–O": 2.62, "Ba–H": 2.91}, "neighbours": {"Ba1": "7 O at 2.69 to 3.00 Å and 2 H at 3.14 Å", "Ba2": "8 O at 2.62 to 3.01 Å", "Ba3": "8 O at 2.71 to 3.02 Å [2 more O at 3.48 Å]", "Ba4": "6 O at 2.63 to 2.99 Å and 2 H at 2.91 and 3.18 Å", "H": "6 Ba (2 at 2.91, 2 at 3.14 and 2 at 3.18 Å)", "B1 and B2": "3 O at 1.38 to 1.39 Å", "O1 and O5": "1 B at 1.38 to 1.39 Å and 5 Ba at 2.74 to 3.02 Å", "O2 and O3": "1 B at 1.38 Å and 3 Ba at 2.62 to 2.72 Å", "O4": "1 B at 1.39 Å and 4 Ba at 2.71 to 3.00 Å"}, "shortest_distances_of_other_pairs_Å": {"Ba–B": 3.1, "Ba–Ba": 3.79}, "lowest_mixture_of_other_formulas": [{"formula": "Ba3(BO3)2", "space_group": "C2/c", "share_of_atoms": 0.917, "formation_energy_eV_per_atom": -3.026, "structure_is_from": "our own calculations"}, {"formula": "BaH2", "space_group": "Pnma", "share_of_atoms": 0.083, "formation_energy_eV_per_atom": -0.637, "structure_is_from": "the Materials Project"}], "energy_above_that_mixture_meV_per_atom": -21}, "structure": {"cell": {"a": 10.403, "b": 14.939, "c": 7.676}, "sites": [["Ba", "4a", 0.233, 0, 0], ["Ba", "4b", 0, 0.3645, 0.25], ["Ba", "4b", 0, 0.6432, 0.25], ["Ba", "8c", 0.1263, 0.125, 0.5411], ["H", "4b", 0, 0.0368, 0.25], ["B", "4a", 0.6322, 0, 0], ["B", "8c", 0.1989, 0.2112, 0.966], ["O", "4a", 0.4985, 0, 0], ["O", "8c", 0.1217, 0.1506, 0.8796], ["O", "8c", 0.1497, 0.2937, 0.0129], ["O", "8c", 0.174, 0.3101, 0.5041], ["O", "8c", 0.1976, 0.4968, 0.8438]], "relaxed_in": "r²SCAN", "before_relaxation": {"source": "a guess, made by putting other elements into another crystal's structure, and relaxing or resizing it with learned potentials", "space_group": "C222_1", "cell": {"a": 10.372, "b": 15.001, "c": 7.65}, "sites": [["Ba", "4a", 0.2322, 0, 0], ["Ba", "4b", 0, 0.364, 0.25], ["Ba", "4b", 0, 0.6418, 0.25], ["Ba", "8c", 0.1251, 0.124, 0.5406], ["H", "4b", 0, 0.0313, 0.25], ["B", "4a", 0.6327, 0, 0], ["B", "8c", 0.2003, 0.2121, 0.9659], ["O", "4a", 0.4987, 0, 0], ["O", "8c", 0.1229, 0.1501, 0.8832], ["O", "8c", 0.1509, 0.2946, 0.0094], ["O", "8c", 0.1718, 0.3082, 0.5028], ["O", "8c", 0.1983, 0.4967, 0.8433]]}}, "notes_on_the_results": {"notes": ["Through its 2 H and 7 O, Ba1 shares faces with 8 Ba, edges with 2 Ba and 2 B, and corners with 4 Ba and 3 B. Through their 8 O, Ba2 and Ba3 each share faces with 5 Ba, edges with 2 Ba and 2 B, and corners with 6 Ba and 4 B. Through its 2 H and 6 O, Ba4 shares faces with 4 Ba, edges with 3 Ba and 2 B, and corners with 8 Ba and 2 B. Through its 3 O, B1 shares edges with 6 Ba, and corners with 3 Ba. Through its 3 O, B2 shares edges with 2 Ba, and corners with 6 Ba.", "The relaxed crystal is itself among the listed phases, one built by analogy with a form of Ba₅B₃O₉Cl.", "No moments survive from a start with parallel spins.", "The band gap is indirect, from the zone-boundary point k = (0, 1, 0) to a point near k = (0, 0.5, 0). At their nearest, the two edges' k-points lie 0.21 Å⁻¹ apart. The least direct gap lies at the zone-boundary point k = (0, 1, 0). Here k is in the reciprocal axes of the conventional cell."]}, "run_times": {"relaxation_and_ground_state": ["The learned potential PET-MAD, first guess at the structure, which DFT may not use (36 atoms): 17 s on 4 vCPUs (Intel Xeon).", "r²SCAN single point, 2 runs (36 atoms): 17 s (3×3×3 k-mesh, spin-polarised) and 29 s (72 k-points) on 16 vCPUs (Intel Xeon).", "r²SCAN relaxation (36 atoms, 3×3×3 k-mesh, 6 steps): 20 s on 16 vCPUs (Intel Xeon).", "r²SCAN single point with band energies, 3 runs (36 atoms, 3×3×3 k-mesh): from 27 s (bands at 25 k-points) to 42 s (bands at 47 k-points) on 16 vCPUs (Intel Xeon), summing to 1.8 min.", "Together these used 47 vCPU-minutes."]}}